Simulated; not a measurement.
{"material": "amorphous Al₀.₆Hf₀.₄O₁.₄₆N₀.₁₆ on 4H-SiC", "family": "amorphous insulators on GaN and silicon carbide", "design": {"channel": "4H-SiC", "host": "Al", "guest": "Hf", "share": 0.4, "nitrogen": 0.1}, "what": "one periodic stack of amorphous Al₀.₆Hf₀.₄O₁.₄₆N₀.₁₆ and 4H-SiC(0001), with two interfaces", "formula": "Al24Hf16C120H24N8O68Si120", "method": "Quenched from the melt with the learned potential PET-MAD, and partly relaxed in r²SCAN with the channel's inner planes held. The barriers use this stack's line-up, HSE06 edges for the channel, and dielectric-dependent PBE0 edges for the vibrating glass. The channel is two mirrored halves, whose backs are capped with hydrogen and face each other across a gap.", "check_against_measurements": {"summary": "Barriers for holes were compared with 18 photoemission values from three groups, mostly of simple oxides on GaN. A change of insulator within one group's values was 0.63 eV off, against 1.03 eV for predicting no change, but among the metal oxides alone it was hardly better than predicting no change. Barriers for electrons failed the same check (1.6 eV off, no better than no change), and oxynitrides, the interface's own dipole and the other properties are unchecked.", "properties": {"barrier for holes": {"bar": "missed, with an error in a change of 0.63 eV, where 0.5 was allowed and predicting no change gives 1.03", "least_change_taken_as_resolved": "0.65 eV"}}, "failed": {"barrier for electrons": "an error in a change of 1.63 eV, against a bar of 0.50 and 1.60 for predicting no change"}}, "known_limit": "Against 12 measured cases on GaN and SiC, ten of this method's conduction edges were within about 0.8 eV, as often high as low. MgO's was about 3 eV too low, and that of an oxide of Al and Ti 1.5 eV too high. So a change in the barrier for electrons between insulators was no better than predicting none.", "caveats": ["By our own rule, a cell is partly crystallised if its cations' strongest Bragg peak is over half a perfect crystal's. Glassy ones have 0.15 to 0.4 of it, and some lie between.", "The hybrid's gaps of these glasses can miss those of real films by about 2 eV either way. Silica's is 9.9 eV against a measured 8.9 (Afanas'ev and Stesmans, 2000), and MgO's barriers on GaN are 2.3 eV for holes and 0.1 for electrons, against a measured 1.2 and 2.8 (Supardan and colleagues, 2019)."], "against_photoemission": "This very pair wasn't compared. In the check's Al₂Hf₂O₇ on 4H-SiC, the insulator's conduction edge over the channel's valence edge is 0.24 eV below one group's measured value, and the barrier for holes is 1.01 eV above one group's measured value. Nitrogen moves the valence edge, and this design may miss by another amount.", "quench_ps": 13.8, "partly_crystallised": false, "strongest_bragg_peak_of_the_cations": 0.268, "barriers_ev": {"electrons": 0.883, "holes": 2.095}, "r2scan_gap_at_one_k_point_ev": 2.809, "largest_force_left_ev_angstrom": 0.102, "structure_from_learned_potential": {"lattice_angstrom": [[9.228, 5.328, 0.0], [-9.228, 5.328, 0.0], [0.0, 0.0, 44.98]], "sites_fractional": [["Si", 0.9998, 0.5023, 0.6085], ["Si", 0.1699, 0.841, 0.6141], ["Si", 0.9984, 0.0025, 0.6088], ["Si", 0.1744, 0.3383, 0.6077], ["Si", 0.3376, 0.6699, 0.6101], ["Si", 0.3344, 0.1695, 0.6103], ["Si", 0.5052, 0.5033, 0.6102], ["Si", 0.6682, 0.8322, 0.6089], ["Si", 0.5062, 0.9989, 0.6106], ["Si", 0.6665, 0.3281, 0.6088], ["Si", 0.8334, 0.6635, 0.609], ["Si", 0.8361, 0.1671, 0.6072], ["C", 0.1693, 0.6712, 0.5975], ["C", 0.3376, 0.0019, 0.5978], ["C", 0.1679, 0.1679, 0.595], ["C", 0.3394, 0.5057, 0.5951], ["C", 0.5016, 0.833, 0.5956], ["C", 0.502, 0.3344, 0.5961], ["C", 0.6702, 0.6682, 0.595], ["C", 0.8319, 0.9988, 0.5943], ["C", 0.6669, 0.1644, 0.5946], ["C", 0.8331, 0.4975, 0.5949], ["C", 0.0022, 0.8341, 0.597], ["C", 0.0044, 0.337, 0.5953], ["Si", 0.1673, 0.6682, 0.5542], ["Si", 0.3338, 0.0, 0.5545], ["Si", 0.167, 0.1668, 0.5532], ["Si", 0.3348, 0.5015, 0.5532], ["Si", 0.5, 0.8331, 0.5534], ["Si", 0.5001, 0.3335, 0.5537], ["Si", 0.6673, 0.667, 0.5532], ["Si", 0.8327, 0.9992, 0.5528], ["Si", 0.6658, 0.1658, 0.553], ["Si", 0.833, 0.4994, 0.553], ["Si", 0.0009, 0.8334, 0.5542], ["Si", 0.0008, 0.3342, 0.5531], ["C", 0.1667, 0.5, 0.5394], ["C", 0.3333, 0.8333, 0.5394], ["C", 0.1667, 1.0, 0.5394], ["C", 0.3333, 0.3333, 0.5394], ["C", 0.5, 0.6667, 0.5394], ["C", 0.5, 0.1667, 0.5394], ["C", 0.6667, 0.5, 0.5394], ["C", 0.8333, 0.8333, 0.5394], ["C", 0.6667, 1.0, 0.5394], ["C", 0.8333, 0.3333, 0.5394], ["C", 0.0, 0.6667, 0.5394], ["C", 0.0, 0.1667, 0.5394], ["Si", 0.1667, 0.5, 0.4973], ["Si", 0.3333, 0.8333, 0.4973], ["Si", 0.1667, 1.0, 0.4973], ["Si", 0.3333, 0.3333, 0.4973], ["Si", 0.5, 0.6667, 0.4973], ["Si", 0.5, 0.1667, 0.4973], ["Si", 0.6667, 0.5, 0.4973], ["Si", 0.8333, 0.8333, 0.4973], ["Si", 0.6667, 1.0, 0.4973], ["Si", 0.8333, 0.3333, 0.4973], ["Si", 0.0, 0.6667, 0.4973], ["Si", 0.0, 0.1667, 0.4973], ["C", 0.1667, 0.6667, 0.4833], ["C", 0.3333, 0.0, 0.4833], ["C", 0.1667, 0.1667, 0.4833], ["C", 0.3333, 0.5, 0.4833], ["C", 0.5, 0.8333, 0.4833], ["C", 0.5, 0.3333, 0.4833], ["C", 0.6667, 0.6667, 0.4833], ["C", 0.8333, 0.0, 0.4833], ["C", 0.6667, 0.1667, 0.4833], ["C", 0.8333, 0.5, 0.4833], ["C", 0.0, 0.8333, 0.4833], ["C", 0.0, 0.3333, 0.4833], ["Si", 0.1667, 0.6667, 0.4413], ["Si", 0.3333, 0.0, 0.4413], ["Si", 0.1667, 0.1667, 0.4413], ["Si", 0.3333, 0.5, 0.4413], ["Si", 0.5, 0.8333, 0.4413], ["Si", 0.5, 0.3333, 0.4413], ["Si", 0.6667, 0.6667, 0.4413], ["Si", 0.8333, 0.0, 0.4413], ["Si", 0.6667, 0.1667, 0.4413], ["Si", 0.8333, 0.5, 0.4413], ["Si", 0.0, 0.8333, 0.4413], ["Si", 0.0, 0.3333, 0.4413], ["C", 1.0, 0.5, 0.4274], ["C", 0.1667, 0.8333, 0.4274], ["C", 0.0, 0.0, 0.4274], ["C", 0.1667, 0.3333, 0.4274], ["C", 0.3333, 0.6667, 0.4274], ["C", 0.3333, 0.1667, 0.4274], ["C", 0.5, 0.5, 0.4274], ["C", 0.6667, 0.8333, 0.4274], ["C", 0.5, 1.0, 0.4274], ["C", 0.6667, 0.3333, 0.4274], ["C", 0.8333, 0.6667, 0.4274], ["C", 0.8333, 0.1667, 0.4274], ["Si", 1.0, 0.5, 0.3853], ["Si", 0.1667, 0.8333, 0.3853], ["Si", 0.0, 0.0, 0.3853], ["Si", 0.1667, 0.3333, 0.3853], ["Si", 0.3333, 0.6667, 0.3853], ["Si", 0.3333, 0.1667, 0.3853], ["Si", 0.5, 0.5, 0.3853], ["Si", 0.6667, 0.8333, 0.3853], ["Si", 0.5, 1.0, 0.3853], ["Si", 0.6667, 0.3333, 0.3853], ["Si", 0.8333, 0.6667, 0.3853], ["Si", 0.8333, 0.1667, 0.3853], ["C", 0.1667, 0.6667, 0.3713], ["C", 0.3333, 0.0, 0.3713], ["C", 0.1667, 0.1667, 0.3713], ["C", 0.3333, 0.5, 0.3713], ["C", 0.5, 0.8333, 0.3713], ["C", 0.5, 0.3333, 0.3713], ["C", 0.6667, 0.6667, 0.3713], ["C", 0.8333, 0.0, 0.3713], ["C", 0.6667, 0.1667, 0.3713], ["C", 0.8333, 0.5, 0.3713], ["C", 0.0, 0.8333, 0.3713], ["C", 0.0, 0.3333, 0.3713], ["H", 0.1667, 0.6667, 0.3475], ["H", 0.3333, 0.0, 0.3475], ["H", 0.1667, 0.1667, 0.3475], ["H", 0.3333, 0.5, 0.3475], ["H", 0.5, 0.8333, 0.3475], ["H", 0.5, 0.3333, 0.3475], ["H", 0.6667, 0.6667, 0.3475], ["H", 0.8333, 0.0, 0.3475], ["H", 0.6667, 0.1667, 0.3475], ["H", 0.8333, 0.5, 0.3475], ["H", 0.0, 0.8333, 0.3475], ["H", 0.0, 0.3333, 0.3475], ["Si", 0.9991, 0.5057, 0.9996], ["Si", 0.1652, 0.835, 0.9994], ["Si", 0.0014, 0.0048, 0.9994], ["Si", 0.1686, 0.337, 0.9996], ["Si", 0.3309, 0.6695, 0.0004], ["Si", 0.3351, 0.1703, 0.9993], ["Si", 0.4986, 0.5041, 0.0004], ["Si", 0.6626, 0.8331, 0.0005], ["Si", 0.501, 0.0033, 0.0002], ["Si", 0.6643, 0.3341, 0.999], ["Si", 0.8346, 0.6723, 0.0], ["Si", 0.8337, 0.1731, 1.0], ["C", 0.1648, 0.6687, 0.0138], ["C", 0.3332, 0.0017, 0.0132], ["C", 0.1681, 0.1701, 0.0138], ["C", 0.3331, 0.5033, 0.0145], ["C", 0.4992, 0.8362, 0.0142], ["C", 0.5012, 0.3381, 0.0136], ["C", 0.6664, 0.6695, 0.0136], ["C", 0.8308, 0.0025, 0.0127], ["C", 0.6668, 0.17, 0.0142], ["C", 0.8312, 0.5019, 0.0132], ["C", 0.0005, 0.8374, 0.014], ["C", 0.0009, 0.3382, 0.0129], ["Si", 0.1661, 0.6668, 0.0559], ["Si", 0.333, 0.0002, 0.0556], ["Si", 0.1672, 0.1672, 0.0557], ["Si", 0.3331, 0.5002, 0.0561], ["Si", 0.4999, 0.834, 0.0561], ["Si", 0.5003, 0.3342, 0.0558], ["Si", 0.6666, 0.6671, 0.056], ["Si", 0.8327, 0.0004, 0.0556], ["Si", 0.6667, 0.1673, 0.056], ["Si", 0.8328, 0.5001, 0.0556], ["Si", 0.0005, 0.8343, 0.0558], ["Si", 0.0003, 0.3344, 0.0556], ["C", 0.1667, 0.5, 0.0699], ["C", 0.3333, 0.8333, 0.0699], ["C", 0.1667, 1.0, 0.0699], ["C", 0.3333, 0.3333, 0.0699], ["C", 0.5, 0.6667, 0.0699], ["C", 0.5, 0.1667, 0.0699], ["C", 0.6667, 0.5, 0.0699], ["C", 0.8333, 0.8333, 0.0699], ["C", 0.6667, 1.0, 0.0699], ["C", 0.8333, 0.3333, 0.0699], ["C", 0.0, 0.6667, 0.0699], ["C", 0.0, 0.1667, 0.0699], ["Si", 0.1667, 0.5, 0.112], ["Si", 0.3333, 0.8333, 0.112], ["Si", 0.1667, 1.0, 0.112], ["Si", 0.3333, 0.3333, 0.112], ["Si", 0.5, 0.6667, 0.112], ["Si", 0.5, 0.1667, 0.112], ["Si", 0.6667, 0.5, 0.112], ["Si", 0.8333, 0.8333, 0.112], ["Si", 0.6667, 1.0, 0.112], ["Si", 0.8333, 0.3333, 0.112], ["Si", 0.0, 0.6667, 0.112], ["Si", 0.0, 0.1667, 0.112], ["C", 0.1667, 0.6667, 0.126], ["C", 0.3333, 0.0, 0.126], ["C", 0.1667, 0.1667, 0.126], ["C", 0.3333, 0.5, 0.126], ["C", 0.5, 0.8333, 0.126], ["C", 0.5, 0.3333, 0.126], ["C", 0.6667, 0.6667, 0.126], ["C", 0.8333, 0.0, 0.126], ["C", 0.6667, 0.1667, 0.126], ["C", 0.8333, 0.5, 0.126], ["C", 0.0, 0.8333, 0.126], ["C", 0.0, 0.3333, 0.126], ["Si", 0.1667, 0.6667, 0.1679], ["Si", 0.3333, 0.0, 0.1679], ["Si", 0.1667, 0.1667, 0.1679], ["Si", 0.3333, 0.5, 0.1679], ["Si", 0.5, 0.8333, 0.1679], ["Si", 0.5, 0.3333, 0.1679], ["Si", 0.6667, 0.6667, 0.1679], ["Si", 0.8333, 0.0, 0.1679], ["Si", 0.6667, 0.1667, 0.1679], ["Si", 0.8333, 0.5, 0.1679], ["Si", 0.0, 0.8333, 0.1679], ["Si", 0.0, 0.3333, 0.1679], ["C", 1.0, 0.5, 0.1818], ["C", 0.1667, 0.8333, 0.1818], ["C", 0.0, 0.0, 0.1818], ["C", 0.1667, 0.3333, 0.1818], ["C", 0.3333, 0.6667, 0.1818], ["C", 0.3333, 0.1667, 0.1818], ["C", 0.5, 0.5, 0.1818], ["C", 0.6667, 0.8333, 0.1818], ["C", 0.5, 1.0, 0.1818], ["C", 0.6667, 0.3333, 0.1818], ["C", 0.8333, 0.6667, 0.1818], ["C", 0.8333, 0.1667, 0.1818], ["Si", 1.0, 0.5, 0.2239], ["Si", 0.1667, 0.8333, 0.2239], ["Si", 0.0, 0.0, 0.2239], ["Si", 0.1667, 0.3333, 0.2239], ["Si", 0.3333, 0.6667, 0.2239], ["Si", 0.3333, 0.1667, 0.2239], ["Si", 0.5, 0.5, 0.2239], ["Si", 0.6667, 0.8333, 0.2239], ["Si", 0.5, 1.0, 0.2239], ["Si", 0.6667, 0.3333, 0.2239], ["Si", 0.8333, 0.6667, 0.2239], ["Si", 0.8333, 0.1667, 0.2239], ["C", 0.1667, 0.6667, 0.2379], ["C", 0.3333, 0.0, 0.2379], ["C", 0.1667, 0.1667, 0.2379], ["C", 0.3333, 0.5, 0.2379], ["C", 0.5, 0.8333, 0.2379], ["C", 0.5, 0.3333, 0.2379], ["C", 0.6667, 0.6667, 0.2379], ["C", 0.8333, 0.0, 0.2379], ["C", 0.6667, 0.1667, 0.2379], ["C", 0.8333, 0.5, 0.2379], ["C", 0.0, 0.8333, 0.2379], ["C", 0.0, 0.3333, 0.2379], ["H", 0.1667, 0.6667, 0.2617], ["H", 0.3333, 0.0, 0.2617], ["H", 0.1667, 0.1667, 0.2617], ["H", 0.3333, 0.5, 0.2617], ["H", 0.5, 0.8333, 0.2617], ["H", 0.5, 0.3333, 0.2617], ["H", 0.6667, 0.6667, 0.2617], ["H", 0.8333, 0.0, 0.2617], ["H", 0.6667, 0.1667, 0.2617], ["H", 0.8333, 0.5, 0.2617], ["H", 0.0, 0.8333, 0.2617], ["H", 0.0, 0.3333, 0.2617], ["O", 0.7644, 0.3424, 0.7896], ["Al", 0.2904, 0.7824, 0.7778], ["Hf", 0.8084, 0.3457, 0.8303], ["O", 0.5311, 0.9879, 0.6472], ["Hf", 0.9895, 0.6936, 0.9357], ["O", 0.2504, 0.2867, 0.8568], ["O", 0.4901, 0.517, 0.9629], ["Al", 0.089, 0.6508, 0.7344], ["O", 0.6568, 0.8169, 0.6462], ["O", 0.041, 0.7492, 0.7054], ["O", 0.9928, 0.5561, 0.8441], ["O", 0.3391, 0.0202, 0.7076], ["Al", 0.3766, 0.4699, 0.8751], ["O", 0.854, 0.0203, 0.9129], ["Hf", 0.5427, 0.055, 0.8814], ["N", 0.4778, 0.9833, 0.7663], ["O", 0.8332, 0.3503, 0.6917], ["Al", 0.4941, 0.1511, 0.9428], ["O", 0.8016, 0.507, 0.9146], ["O", 0.3426, 0.6785, 0.6483], ["O", 0.6332, 0.5796, 0.7379], ["O", 0.3938, 0.5823, 0.9108], ["Al", 0.2099, 0.4685, 0.7631], ["Hf", 0.3285, 0.3274, 0.9386], ["O", 0.5761, 0.9597, 0.7007], ["N", 0.4575, 0.3728, 0.8975], ["Hf", 0.7134, 0.1495, 0.6756], ["Al", 0.1893, 0.2281, 0.773], ["O", 0.6794, 0.316, 0.6454], ["O", 0.1831, 0.6083, 0.7078], ["O", 0.6672, 0.8545, 0.7504], ["Al", 0.0099, 0.0284, 0.9259], ["O", 0.3949, 0.5925, 0.7557], ["O", 0.6459, 0.1371, 0.8407], ["O", 0.2228, 0.8527, 0.8097], ["N", 0.2623, 0.3931, 0.7981], ["Hf", 0.2359, 0.2417, 0.6774], ["O", 0.1557, 0.5983, 0.7676], ["O", 0.2447, 0.5325, 0.8644], ["N", 0.3894, 0.0825, 0.9038], ["O", 0.9908, 0.5068, 0.6464], ["Al", 0.8107, 0.4721, 0.6658], ["O", 0.0329, 0.8796, 0.9152], ["O", 0.8577, 0.0842, 0.6961], ["O", 0.8135, 0.6337, 0.6453], ["O", 0.4995, 0.5895, 0.8493], ["O", 0.3876, 0.3455, 0.7056], ["Al", 0.2068, 0.924, 0.8998], ["Al", 0.0587, 0.4558, 0.8656], ["O", 0.5766, 0.277, 0.7374], ["Al", 0.762, 0.3394, 0.7507], ["N", 0.1587, 0.736, 0.8928], ["Al", 0.6267, 0.9939, 0.7397], ["Al", 0.1318, 0.2675, 0.8268], ["O", 0.197, 0.3609, 0.6438], ["O", 0.9865, 0.5125, 0.962], ["O", 0.975, 0.3865, 0.8994], ["Hf", 0.5398, 0.9656, 0.8117], ["Hf", 0.4472, 0.5859, 0.8076], ["O", 0.8371, 0.1662, 0.6429], ["Al", 0.5427, 0.6802, 0.7328], ["Al", 0.9605, 0.2317, 0.7209], ["N", 0.3577, 0.1849, 0.9616], ["Al", 0.5611, 0.4135, 0.7176], ["O", 0.6928, 0.3923, 0.8577], ["Al", 0.923, 0.9776, 0.6801], ["Al", 0.2956, 0.1818, 0.8814], ["O", 0.2765, 0.1235, 0.7638], ["Al", 0.5125, 0.8212, 0.6702], ["Hf", 0.8487, 0.693, 0.7241], ["O", 0.1737, 0.1715, 0.9112], ["O", 0.5148, 0.0158, 0.9634], ["Hf", 0.3445, 0.7276, 0.8857], ["O", 0.1743, 0.8552, 0.6502], ["O", 0.9326, 0.8526, 0.7571], ["O", 0.3382, 0.674, 0.9645], ["O", 0.7782, 0.1837, 0.7392], ["O", 0.989, 0.0143, 0.6442], ["O", 0.5177, 0.517, 0.6459], ["Al", 0.6597, 0.6555, 0.6679], ["O", 0.8324, 0.185, 0.9628], ["O", 0.5255, 0.686, 0.6935], ["Hf", 0.1545, 0.5076, 0.6714], ["O", 0.4039, 0.7489, 0.8036], ["O", 0.7044, 0.5167, 0.6914], ["O", 0.9981, 0.0121, 0.964], ["O", 0.8892, 0.5305, 0.7407], ["O", 0.8428, 0.6804, 0.9638], ["O", 0.9588, 0.8181, 0.8164], ["Hf", 0.7897, 0.8476, 0.7891], ["Hf", 0.0882, 0.7809, 0.8443], ["N", 0.0893, 0.2848, 0.7503], ["O", 0.4187, 0.8847, 0.8529], ["O", 0.1024, 0.0373, 0.6941], ["O", 0.0803, 0.1034, 0.8024], ["O", 0.1825, 0.9866, 0.864], ["O", 0.6579, 0.3156, 0.9622], ["O", 0.7179, 0.9628, 0.8088], ["O", 0.9914, 0.3091, 0.8384], ["O", 0.1516, 0.817, 0.9633], ["O", 0.3253, 0.1799, 0.6462], ["Al", 0.4073, 0.0911, 0.7423], ["O", 0.8107, 0.7973, 0.6911], ["Hf", 0.8506, 0.3529, 0.933], ["Hf", 0.1154, 0.9316, 0.7832], ["Al", 0.6481, 0.4388, 0.8905], ["O", 0.6491, 0.6542, 0.7956], ["O", 0.1004, 0.3249, 0.6925], ["O", 0.6698, 0.1772, 0.9165], ["Hf", 0.6918, 0.9965, 0.9355], ["Al", 0.4725, 0.6626, 0.9454], ["N", 0.5286, 0.8873, 0.9066], ["Al", 0.1794, 0.9163, 0.6878], ["O", 0.1767, 0.8264, 0.7546], ["O", 0.1803, 0.3422, 0.9634], ["O", 0.6389, 0.8174, 0.9624]]}, "structure_after_r2scan": {"lattice_angstrom": [[9.228, 5.328, 0.0], [-9.228, 5.328, 0.0], [0.0, 0.0, 44.98]], "sites_fractional": [["Si", 0.9976, 0.4996, 0.6085], ["Si", 0.1683, 0.8379, 0.6139], ["Si", 0.9977, 0.0009, 0.609], ["Si", 0.173, 0.3359, 0.6076], ["Si", 0.3359, 0.6672, 0.6101], ["Si", 0.333, 0.1671, 0.6102], ["Si", 0.5037, 0.5006, 0.6099], ["Si", 0.667, 0.8297, 0.609], ["Si", 0.505, 0.9966, 0.6105], ["Si", 0.6643, 0.3254, 0.6086], ["Si", 0.8317, 0.6609, 0.6091], ["Si", 0.8349, 0.1652, 0.6074], ["C", 0.1676, 0.6687, 0.5977], ["C", 0.3363, 0.9996, 0.5978], ["C", 0.1667, 0.1658, 0.5949], ["C", 0.3378, 0.5033, 0.5951], ["C", 0.5004, 0.8306, 0.5957], ["C", 0.5003, 0.332, 0.5959], ["C", 0.6692, 0.6662, 0.5949], ["C", 0.8312, 0.997, 0.5946], ["C", 0.6661, 0.1624, 0.5945], ["C", 0.8317, 0.4957, 0.5948], ["C", 0.0007, 0.8323, 0.5972], ["C", 0.0031, 0.335, 0.5953], ["Si", 0.167, 0.6676, 0.5542], ["Si", 0.3338, 0.9997, 0.5545], ["Si", 0.1667, 0.1664, 0.5532], ["Si", 0.3347, 0.5012, 0.5533], ["Si", 0.4999, 0.8326, 0.5535], ["Si", 0.4999, 0.333, 0.5537], ["Si", 0.6672, 0.6667, 0.5532], ["Si", 0.8324, 0.9988, 0.553], ["Si", 0.6657, 0.1654, 0.553], ["Si", 0.8329, 0.4991, 0.5531], ["Si", 0.0005, 0.8331, 0.5542], ["Si", 0.0006, 0.3339, 0.5531], ["C", 0.1667, 0.5, 0.5394], ["C", 0.3333, 0.8333, 0.5394], ["C", 0.1667, 1.0, 0.5394], ["C", 0.3333, 0.3333, 0.5394], ["C", 0.5, 0.6667, 0.5394], ["C", 0.5, 0.1667, 0.5394], ["C", 0.6667, 0.5, 0.5394], ["C", 0.8333, 0.8333, 0.5394], ["C", 0.6667, 1.0, 0.5394], ["C", 0.8333, 0.3333, 0.5394], ["C", 0.0, 0.6667, 0.5394], ["C", 0.0, 0.1667, 0.5394], ["Si", 0.1667, 0.5, 0.4973], ["Si", 0.3333, 0.8333, 0.4973], ["Si", 0.1667, 1.0, 0.4973], ["Si", 0.3333, 0.3333, 0.4973], ["Si", 0.5, 0.6667, 0.4973], ["Si", 0.5, 0.1667, 0.4973], ["Si", 0.6667, 0.5, 0.4973], ["Si", 0.8333, 0.8333, 0.4973], ["Si", 0.6667, 1.0, 0.4973], ["Si", 0.8333, 0.3333, 0.4973], ["Si", 0.0, 0.6667, 0.4973], ["Si", 0.0, 0.1667, 0.4973], ["C", 0.1667, 0.6667, 0.4833], ["C", 0.3333, 0.0, 0.4833], ["C", 0.1667, 0.1667, 0.4833], ["C", 0.3333, 0.5, 0.4833], ["C", 0.5, 0.8333, 0.4833], ["C", 0.5, 0.3333, 0.4833], ["C", 0.6667, 0.6667, 0.4833], ["C", 0.8333, 0.0, 0.4833], ["C", 0.6667, 0.1667, 0.4833], ["C", 0.8333, 0.5, 0.4833], ["C", 0.0, 0.8333, 0.4833], ["C", 0.0, 0.3333, 0.4833], ["Si", 0.1667, 0.6667, 0.4413], ["Si", 0.3333, 0.0, 0.4413], ["Si", 0.1667, 0.1667, 0.4413], ["Si", 0.3333, 0.5, 0.4413], ["Si", 0.5, 0.8333, 0.4413], ["Si", 0.5, 0.3333, 0.4413], ["Si", 0.6667, 0.6667, 0.4413], ["Si", 0.8333, 0.0, 0.4413], ["Si", 0.6667, 0.1667, 0.4413], ["Si", 0.8333, 0.5, 0.4413], ["Si", 0.0, 0.8333, 0.4413], ["Si", 0.0, 0.3333, 0.4413], ["C", 1.0, 0.5, 0.4274], ["C", 0.1667, 0.8333, 0.4274], ["C", 0.0, 0.0, 0.4274], ["C", 0.1667, 0.3333, 0.4274], ["C", 0.3333, 0.6667, 0.4274], ["C", 0.3333, 0.1667, 0.4274], ["C", 0.5, 0.5, 0.4274], ["C", 0.6667, 0.8333, 0.4274], ["C", 0.5, 1.0, 0.4274], ["C", 0.6667, 0.3333, 0.4274], ["C", 0.8333, 0.6667, 0.4274], ["C", 0.8333, 0.1667, 0.4274], ["Si", 1.0, 0.5, 0.3853], ["Si", 0.1667, 0.8333, 0.3853], ["Si", 0.0, 0.0, 0.3853], ["Si", 0.1667, 0.3333, 0.3853], ["Si", 0.3333, 0.6667, 0.3853], ["Si", 0.3333, 0.1667, 0.3853], ["Si", 0.5, 0.5, 0.3853], ["Si", 0.6667, 0.8333, 0.3853], ["Si", 0.5, 1.0, 0.3853], ["Si", 0.6667, 0.3333, 0.3853], ["Si", 0.8333, 0.6667, 0.3853], ["Si", 0.8333, 0.1667, 0.3853], ["C", 0.1667, 0.6667, 0.3713], ["C", 0.3333, 0.0, 0.3713], ["C", 0.1667, 0.1667, 0.3713], ["C", 0.3333, 0.5, 0.3713], ["C", 0.5, 0.8333, 0.3713], ["C", 0.5, 0.3333, 0.3713], ["C", 0.6667, 0.6667, 0.3713], ["C", 0.8333, 0.0, 0.3713], ["C", 0.6667, 0.1667, 0.3713], ["C", 0.8333, 0.5, 0.3713], ["C", 0.0, 0.8333, 0.3713], ["C", 0.0, 0.3333, 0.3713], ["H", 0.1667, 0.6667, 0.3475], ["H", 0.3333, 0.0, 0.3475], ["H", 0.1667, 0.1667, 0.3475], ["H", 0.3333, 0.5, 0.3475], ["H", 0.5, 0.8333, 0.3475], ["H", 0.5, 0.3333, 0.3475], ["H", 0.6667, 0.6667, 0.3475], ["H", 0.8333, 0.0, 0.3475], ["H", 0.6667, 0.1667, 0.3475], ["H", 0.8333, 0.5, 0.3475], ["H", 0.0, 0.8333, 0.3475], ["H", 0.0, 0.3333, 0.3475], ["Si", 0.9978, 0.502, 0.9996], ["Si", 0.1636, 0.8316, 0.9993], ["Si", 0.0002, 0.0019, 0.9993], ["Si", 0.1674, 0.3341, 0.9996], ["Si", 0.33, 0.6666, 0.0003], ["Si", 0.3343, 0.1681, 0.999], ["Si", 0.4976, 0.5011, 0.0005], ["Si", 0.6612, 0.8295, 0.0007], ["Si", 0.4995, 0.0, 0.0003], ["Si", 0.663, 0.3308, 0.999], ["Si", 0.833, 0.6693, 0.0], ["Si", 0.8322, 0.1694, 0.0001], ["C", 0.1639, 0.6659, 0.0137], ["C", 0.3317, 0.999, 0.013], ["C", 0.1667, 0.1673, 0.0137], ["C", 0.3319, 0.5007, 0.0144], ["C", 0.498, 0.8335, 0.0143], ["C", 0.5004, 0.3356, 0.0136], ["C", 0.6654, 0.6665, 0.0137], ["C", 0.8299, 0.9996, 0.0127], ["C", 0.6658, 0.1673, 0.0143], ["C", 0.8303, 0.4993, 0.0131], ["C", 0.9993, 0.835, 0.0139], ["C", 0.9998, 0.3353, 0.0128], ["Si", 0.1659, 0.6662, 0.0558], ["Si", 0.3326, 0.9996, 0.0555], ["Si", 0.1671, 0.1667, 0.0556], ["Si", 0.3329, 0.4997, 0.056], ["Si", 0.4996, 0.8335, 0.0561], ["Si", 0.5002, 0.3339, 0.0557], ["Si", 0.6664, 0.6664, 0.056], ["Si", 0.8323, 0.9997, 0.0556], ["Si", 0.6665, 0.1669, 0.056], ["Si", 0.8325, 0.4995, 0.0556], ["Si", 0.0003, 0.8339, 0.0557], ["Si", 0.0001, 0.3339, 0.0556], ["C", 0.1667, 0.5, 0.0699], ["C", 0.3333, 0.8333, 0.0699], ["C", 0.1667, 1.0, 0.0699], ["C", 0.3333, 0.3333, 0.0699], ["C", 0.5, 0.6667, 0.0699], ["C", 0.5, 0.1667, 0.0699], ["C", 0.6667, 0.5, 0.0699], ["C", 0.8333, 0.8333, 0.0699], ["C", 0.6667, 1.0, 0.0699], ["C", 0.8333, 0.3333, 0.0699], ["C", 0.0, 0.6667, 0.0699], ["C", 0.0, 0.1667, 0.0699], ["Si", 0.1667, 0.5, 0.112], ["Si", 0.3333, 0.8333, 0.112], ["Si", 0.1667, 1.0, 0.112], ["Si", 0.3333, 0.3333, 0.112], ["Si", 0.5, 0.6667, 0.112], ["Si", 0.5, 0.1667, 0.112], ["Si", 0.6667, 0.5, 0.112], ["Si", 0.8333, 0.8333, 0.112], ["Si", 0.6667, 1.0, 0.112], ["Si", 0.8333, 0.3333, 0.112], ["Si", 0.0, 0.6667, 0.112], ["Si", 0.0, 0.1667, 0.112], ["C", 0.1667, 0.6667, 0.126], ["C", 0.3333, 0.0, 0.126], ["C", 0.1667, 0.1667, 0.126], ["C", 0.3333, 0.5, 0.126], ["C", 0.5, 0.8333, 0.126], ["C", 0.5, 0.3333, 0.126], ["C", 0.6667, 0.6667, 0.126], ["C", 0.8333, 0.0, 0.126], ["C", 0.6667, 0.1667, 0.126], ["C", 0.8333, 0.5, 0.126], ["C", 0.0, 0.8333, 0.126], ["C", 0.0, 0.3333, 0.126], ["Si", 0.1667, 0.6667, 0.1679], ["Si", 0.3333, 0.0, 0.1679], ["Si", 0.1667, 0.1667, 0.1679], ["Si", 0.3333, 0.5, 0.1679], ["Si", 0.5, 0.8333, 0.1679], ["Si", 0.5, 0.3333, 0.1679], ["Si", 0.6667, 0.6667, 0.1679], ["Si", 0.8333, 0.0, 0.1679], ["Si", 0.6667, 0.1667, 0.1679], ["Si", 0.8333, 0.5, 0.1679], ["Si", 0.0, 0.8333, 0.1679], ["Si", 0.0, 0.3333, 0.1679], ["C", 1.0, 0.5, 0.1818], ["C", 0.1667, 0.8333, 0.1818], ["C", 0.0, 0.0, 0.1818], ["C", 0.1667, 0.3333, 0.1818], ["C", 0.3333, 0.6667, 0.1818], ["C", 0.3333, 0.1667, 0.1818], ["C", 0.5, 0.5, 0.1818], ["C", 0.6667, 0.8333, 0.1818], ["C", 0.5, 1.0, 0.1818], ["C", 0.6667, 0.3333, 0.1818], ["C", 0.8333, 0.6667, 0.1818], ["C", 0.8333, 0.1667, 0.1818], ["Si", 1.0, 0.5, 0.2239], ["Si", 0.1667, 0.8333, 0.2239], ["Si", 0.0, 0.0, 0.2239], ["Si", 0.1667, 0.3333, 0.2239], ["Si", 0.3333, 0.6667, 0.2239], ["Si", 0.3333, 0.1667, 0.2239], ["Si", 0.5, 0.5, 0.2239], ["Si", 0.6667, 0.8333, 0.2239], ["Si", 0.5, 1.0, 0.2239], ["Si", 0.6667, 0.3333, 0.2239], ["Si", 0.8333, 0.6667, 0.2239], ["Si", 0.8333, 0.1667, 0.2239], ["C", 0.1667, 0.6667, 0.2379], ["C", 0.3333, 0.0, 0.2379], ["C", 0.1667, 0.1667, 0.2379], ["C", 0.3333, 0.5, 0.2379], ["C", 0.5, 0.8333, 0.2379], ["C", 0.5, 0.3333, 0.2379], ["C", 0.6667, 0.6667, 0.2379], ["C", 0.8333, 0.0, 0.2379], ["C", 0.6667, 0.1667, 0.2379], ["C", 0.8333, 0.5, 0.2379], ["C", 0.0, 0.8333, 0.2379], ["C", 0.0, 0.3333, 0.2379], ["H", 0.1667, 0.6667, 0.2617], ["H", 0.3333, 0.0, 0.2617], ["H", 0.1667, 0.1667, 0.2617], ["H", 0.3333, 0.5, 0.2617], ["H", 0.5, 0.8333, 0.2617], ["H", 0.5, 0.3333, 0.2617], ["H", 0.6667, 0.6667, 0.2617], ["H", 0.8333, 0.0, 0.2617], ["H", 0.6667, 0.1667, 0.2617], ["H", 0.8333, 0.5, 0.2617], ["H", 0.0, 0.8333, 0.2617], ["H", 0.0, 0.3333, 0.2617], ["O", 0.7583, 0.3264, 0.7892], ["Al", 0.2857, 0.7688, 0.7777], ["Hf", 0.8027, 0.3325, 0.8299], ["O", 0.5303, 0.9839, 0.6471], ["Hf", 0.9848, 0.6842, 0.9362], ["O", 0.2464, 0.2706, 0.856], ["O", 0.4882, 0.5121, 0.9631], ["Al", 0.0836, 0.637, 0.7343], ["O", 0.6561, 0.8125, 0.6464], ["O", 0.0357, 0.7363, 0.7055], ["O", 0.9897, 0.542, 0.8441], ["O", 0.333, 0.0052, 0.7078], ["Al", 0.3707, 0.4538, 0.8743], ["O", 0.8497, 0.0086, 0.9131], ["Hf", 0.5353, 0.0379, 0.8821], ["N", 0.473, 0.9687, 0.7663], ["O", 0.8241, 0.3413, 0.6915], ["Al", 0.4895, 0.1433, 0.9429], ["O", 0.797, 0.4973, 0.914], ["O", 0.3397, 0.6736, 0.6484], ["O", 0.627, 0.5652, 0.738], ["O", 0.3906, 0.5656, 0.9116], ["Al", 0.2069, 0.4549, 0.7625], ["Hf", 0.3261, 0.3249, 0.9382], ["O", 0.5708, 0.9488, 0.7008], ["N", 0.4533, 0.3585, 0.8964], ["Hf", 0.7087, 0.1407, 0.6755], ["Al", 0.1862, 0.2141, 0.7727], ["O", 0.6743, 0.3117, 0.645], ["O", 0.1788, 0.5959, 0.7077], ["O", 0.6646, 0.8421, 0.7505], ["Al", 0.0077, 0.0197, 0.9258], ["O", 0.3923, 0.5809, 0.7558], ["O", 0.6384, 0.1243, 0.8412], ["O", 0.2175, 0.8386, 0.8099], ["N", 0.2579, 0.3792, 0.7979], ["Hf", 0.2263, 0.2292, 0.677], ["O", 0.1518, 0.5842, 0.7673], ["O", 0.2352, 0.5125, 0.8659], ["N", 0.3846, 0.0695, 0.9043], ["O", 0.9862, 0.5009, 0.6465], ["Al", 0.8051, 0.4648, 0.6655], ["O", 0.0284, 0.8697, 0.9151], ["O", 0.8517, 0.0714, 0.696], ["O", 0.8095, 0.6285, 0.6453], ["O", 0.4896, 0.581, 0.8491], ["O", 0.3801, 0.3314, 0.705], ["Al", 0.2025, 0.9109, 0.9002], ["Al", 0.0502, 0.4376, 0.8658], ["O", 0.5712, 0.2645, 0.737], ["Al", 0.7566, 0.3268, 0.7501], ["N", 0.1566, 0.7239, 0.8932], ["Al", 0.6238, 0.981, 0.7396], ["Al", 0.126, 0.2521, 0.8265], ["O", 0.1947, 0.3564, 0.6439], ["O", 0.9836, 0.5049, 0.9619], ["O", 0.9642, 0.3688, 0.8993], ["Hf", 0.5339, 0.952, 0.8119], ["Hf", 0.4415, 0.5732, 0.807], ["O", 0.8361, 0.165, 0.6432], ["Al", 0.5399, 0.669, 0.7328], ["Al", 0.956, 0.2175, 0.7209], ["N", 0.3571, 0.184, 0.9613], ["Al", 0.5539, 0.4006, 0.7171], ["O", 0.6921, 0.3898, 0.8561], ["Al", 0.9181, 0.9668, 0.6798], ["Al", 0.2917, 0.1689, 0.8816], ["O", 0.2732, 0.1085, 0.7644], ["Al", 0.5097, 0.8126, 0.6702], ["Hf", 0.8428, 0.6802, 0.7241], ["O", 0.1711, 0.1635, 0.9112], ["O", 0.5121, 0.0101, 0.9636], ["Hf", 0.3399, 0.7107, 0.8863], ["O", 0.1706, 0.8484, 0.6502], ["O", 0.9253, 0.8348, 0.7579], ["O", 0.3371, 0.6695, 0.9644], ["O", 0.7752, 0.172, 0.7392], ["O", 0.991, 0.0154, 0.6446], ["O", 0.5152, 0.5127, 0.6456], ["Al", 0.6565, 0.6474, 0.6678], ["O", 0.8301, 0.1783, 0.9629], ["O", 0.5239, 0.6773, 0.6935], ["Hf", 0.1489, 0.498, 0.6709], ["O", 0.3968, 0.7354, 0.8038], ["O", 0.6976, 0.507, 0.6911], ["O", 0.9973, 0.0078, 0.9639], ["O", 0.884, 0.5177, 0.7408], ["O", 0.8389, 0.6744, 0.9638], ["O", 0.9539, 0.8038, 0.8171], ["Hf", 0.7861, 0.8314, 0.7906], ["Hf", 0.0843, 0.7672, 0.8447], ["N", 0.0869, 0.2705, 0.7498], ["O", 0.4147, 0.8679, 0.8536], ["O", 0.0967, 0.0244, 0.6943], ["O", 0.075, 0.0892, 0.802], ["O", 0.1808, 0.9729, 0.8641], ["O", 0.6556, 0.3092, 0.962], ["O", 0.7084, 0.9433, 0.8097], ["O", 0.9845, 0.2928, 0.8382], ["O", 0.1474, 0.8107, 0.9632], ["O", 0.3218, 0.1745, 0.6461], ["Al", 0.4032, 0.0775, 0.7423], ["O", 0.808, 0.7872, 0.6912], ["Hf", 0.8447, 0.3432, 0.9334], ["Hf", 0.1103, 0.9171, 0.7833], ["Al", 0.6449, 0.428, 0.8896], ["O", 0.6449, 0.6382, 0.796], ["O", 0.0901, 0.3135, 0.692], ["O", 0.6652, 0.1652, 0.9163], ["Hf", 0.6901, 0.9885, 0.9361], ["Al", 0.4711, 0.6581, 0.9453], ["N", 0.5234, 0.8712, 0.9077], ["Al", 0.1739, 0.9043, 0.6879], ["O", 0.1709, 0.8119, 0.7548], ["O", 0.1788, 0.3371, 0.9633], ["O", 0.6375, 0.8115, 0.9628]]}, "definitions": "The barrier for holes is the channel's valence edge less the insulator's, and that for electrons is the insulator's conduction edge less the channel's. By our own rule, the glass's valence edge passes over one filled level for every 20 anions, which in oxides usually puts it 0.2 to 0.7 eV under the highest, and with nitrogen can put it further. Its conduction edge passes over up to as many empty levels that are spread over fewer than ten atoms.", "run_times": ["r²SCAN and HSE06 on the channel's crystal (8 atoms): 8 s on 16 vCPUs (Intel Xeon).", "melt, quench and vibrations of the glass with PET-MAD, 6 runs (118 atoms): 2,426 to 2,753 s each on 4 vCPUs (AMD EPYC).", "r²SCAN relaxation of the glass in the DFT code, 6 runs (118 atoms): 127 to 663 s each on 16 vCPUs (AMD EPYC, Intel Xeon).", "levels of the glass in the DFT code, once with HSE06 and twice with dielectric-dependent PBE0, 6 runs (118 atoms): 351 to 636 s each on 16 vCPUs (AMD EPYC, Intel Xeon).", "melt and quench of the insulator on the channel with PET-MAD, 10 runs (284 atoms): 878 to 2,027 s each on 16 vCPUs (AMD EPYC, Intel Xeon).", "r²SCAN relaxation of the stack in the DFT code, 10 runs (380 atoms): 196 to 618 s each on 16 vCPUs (AMD EPYC, Intel Xeon)."]}